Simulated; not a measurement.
{"formula": "CaO", "space_group": "Fm-3m", "property": "sound speeds, the Debye temperature, and rough estimates of the thermal conductivity", "method": {"name": "Christoffel's equation for sound, starting from the crystal as relaxed in r²SCAN+D4", "program": "dft", "run_in": "r²SCAN+D4", "by_quantity": ["Debye temperature, longitudinal speed of sound, transverse speed of sound: r²SCAN+D4, from the elastic constants"], "in_general": "The elastic constants, from strained cells in the ground state's own method, give the speeds and the Debye temperature. Cahill's model gives the conductivity of a glass, and Slack's formula a rough one for the crystal, with no scattering calculated and the anharmonicity guessed from Poisson's ratio. In our test on 51 measured crystals, with r²SCAN's elastic constants, Slack's was typically off by a factor of 2.6, either way. The ground state's own program gives the stresses. Our own scripts fit the elastic constants to them, and apply the published formulas."}, "values": {"longitudinal_sound_speed_of_a_polycrystal_in_km/s": 8.22, "shear_sound_speed_of_a_polycrystal_in_km/s": 4.95, "Debye_mean_of_the_sound_speeds_in_km/s": 5.47, "highest_sound_speed_in_any_direction_in_km/s": 8.35, "lowest_sound_speed_in_any_direction_in_km/s": 4.84, "acoustic_impedance_of_a_polycrystal_in_MRayl": 28.0, "Debye_temperature_from_the_elastic_constants_in_K": 681, "least_lattice_thermal_conductivity_at_300_K_by_Cahill's_model_in_W/(m_K)": 1.34, "lattice_thermal_conductivity_at_300_K_by_Slack's_formula_in_W/(m_K)": 80.0}, "structure": {"cell": {"a": 4.784}, "sites": [["Ca", "4a", 0, 0, 0], ["O", "4b", 0.5, 0.5, 0.5]], "relaxed_in": "r²SCAN+D4", "starting_structure": "a measured one from the Crystallography Open Database"}, "notes_on_the_results": {"notes": ["Sound, from the elastic constants by the DFT code's r²SCAN+D4: in a polycrystal 8.22 km/s lengthwise and 4.95 in shear, from a bulk modulus of 119 GPa, a shear modulus of 83.3 GPa and a density of 3.40 g/cm³. Its acoustic impedance is 28.0 MRayl.", "The three waves' speeds in km/s are 8.35, 4.84 and 4.84 along a. Over all directions they range from 4.84 to 8.35.", "Debye temperature: 681 K, from a mean speed of 5.47 km/s, which is over the single crystal's directions and weights the slowest waves most.", "Cahill's model gives 1.34 W/(m K) at 300 K for the conductivity that its lattice would have as a glass, which is roughly the least that it could have.", "Slack's formula gives 80 W/(m K) at 300 K, for 2 atoms in the primitive cell and a Grüneisen parameter of 1.35, which is only guessed from Poisson's ratio, 0.22. No scattering of phonons was calculated.", "A scan of these strained cells with the program dftd4 found no sharp step in D4."]}, "run_times": {"this_calculation": ["r²SCAN+D4 relaxation in a fixed cell for the elastic constants, 3 runs (2 atoms, 9×9×9 k-mesh, 1 step): 2 to 6 s each on 4 vCPUs (Intel Xeon), summing to 10 s.", "dftd4, D4 dispersion coefficients under strain (2 atoms): 1 s on 4 vCPUs (Intel Xeon).", "Together these used 44 vCPU-seconds."]}}